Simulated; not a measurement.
{"material": "amorphous P₀.₈La₀.₂O₂.₃ on GaN", "family": "amorphous insulators on GaN and silicon carbide", "design": {"channel": "GaN", "host": "P", "guest": "La", "share": 0.2, "nitrogen": 0}, "what": "one periodic stack of amorphous P₀.₈La₀.₂O₂.₃ and GaN(0001), with two interfaces", "formula": "Ga120La7H18N120O87P27", "method": "Quenched from the melt with the learned potential PET-MAD, and partly relaxed in r²SCAN with the channel's inner planes held. The barriers use this stack's line-up, HSE06 edges for the channel, and dielectric-dependent PBE0 edges for the vibrating glass. The channel is two mirrored halves, whose backs are capped with hydrogen and face each other across a gap.", "check_against_measurements": {"summary": "Barriers for holes were compared with 18 photoemission values from three groups, mostly of simple oxides on GaN. A change of insulator within one group's values was 0.63 eV off, against 1.03 eV for predicting no change, but among the metal oxides alone it was hardly better than predicting no change. Barriers for electrons failed the same check (1.6 eV off, no better than no change), and oxynitrides, the interface's own dipole and the other properties are unchecked.", "properties": {"barrier for holes": {"bar": "missed, with an error in a change of 0.63 eV, where 0.5 was allowed and predicting no change gives 1.03", "least_change_taken_as_resolved": "0.65 eV"}}, "failed": {"barrier for electrons": "an error in a change of 1.63 eV, against a bar of 0.50 and 1.60 for predicting no change"}}, "known_limit": "Against 12 measured cases on GaN and SiC, ten of this method's conduction edges were within about 0.8 eV, as often high as low. MgO's was about 3 eV too low, and that of an oxide of Al and Ti 1.5 eV too high. So a change in the barrier for electrons between insulators was no better than predicting none.", "caveats": ["By our own rule, a cell is partly crystallised if its cations' strongest Bragg peak is over half a perfect crystal's. Glassy ones have 0.15 to 0.4 of it, and some lie between.", "The hybrid's gaps of these glasses can miss those of real films by about 2 eV either way. Silica's is 9.9 eV against a measured 8.9 (Afanas'ev and Stesmans, 2000), and MgO's barriers on GaN are 2.3 eV for holes and 0.1 for electrons, against a measured 1.2 and 2.8 (Supardan and colleagues, 2019)."], "quench_ps": 13.8, "partly_crystallised": false, "strongest_bragg_peak_of_the_cations": 0.19, "barriers_ev": {"electrons": 4.038, "holes": 1.84}, "r2scan_gap_at_one_k_point_ev": 1.64, "largest_force_left_ev_angstrom": 0.553, "structure_from_learned_potential": {"lattice_angstrom": [[9.567, 5.524, 0.0], [-9.567, 5.524, 0.0], [0.0, 0.0, 49.565]], "sites_fractional": [["Ga", 0.0, 0.4988, 0.5665], ["Ga", 0.1642, 0.832, 0.5662], ["Ga", 0.9991, 0.9971, 0.5643], ["Ga", 0.1686, 0.3322, 0.5661], ["Ga", 0.3362, 0.6669, 0.565], ["Ga", 0.3322, 0.166, 0.5663], ["Ga", 0.4995, 0.4969, 0.5668], ["Ga", 0.6632, 0.8295, 0.5652], ["Ga", 0.5011, 0.9935, 0.5662], ["Ga", 0.6725, 0.3301, 0.5669], ["Ga", 0.8375, 0.6698, 0.566], ["Ga", 0.8362, 0.162, 0.5663], ["N", 0.1657, 0.6648, 0.5538], ["N", 0.3349, 0.9992, 0.5543], ["N", 0.1656, 0.165, 0.5523], ["N", 0.3354, 0.4999, 0.5525], ["N", 0.4999, 0.8315, 0.5508], ["N", 0.5054, 0.3304, 0.5537], ["N", 0.6666, 0.6624, 0.5538], ["N", 0.8307, 0.9944, 0.5523], ["N", 0.6686, 0.1624, 0.5536], ["N", 0.8338, 0.4999, 0.5536], ["N", 0.0008, 0.8314, 0.551], ["N", 0.002, 0.3335, 0.5534], ["Ga", 0.1664, 0.6665, 0.5142], ["Ga", 0.3336, 0.9999, 0.5144], ["Ga", 0.1665, 0.1666, 0.5136], ["Ga", 0.3339, 0.5002, 0.5138], ["Ga", 0.5001, 0.8333, 0.5129], ["Ga", 0.5011, 0.3331, 0.5143], ["Ga", 0.6666, 0.6659, 0.5142], ["Ga", 0.8327, 0.9991, 0.5136], ["Ga", 0.6669, 0.1658, 0.5142], ["Ga", 0.8333, 0.5002, 0.5142], ["Ga", 0.0, 0.8329, 0.513], ["Ga", 0.0007, 0.3335, 0.5141], ["N", 0.0, 0.5, 0.5008], ["N", 0.1667, 0.8333, 0.5008], ["N", 0.0, 0.0, 0.5008], ["N", 0.1667, 0.3333, 0.5008], ["N", 0.3333, 0.6667, 0.5008], ["N", 0.3333, 0.1667, 0.5008], ["N", 0.5, 0.5, 0.5008], ["N", 0.6667, 0.8333, 0.5008], ["N", 0.5, 0.0, 0.5008], ["N", 0.6667, 0.3333, 0.5008], ["N", 0.8333, 0.6667, 0.5008], ["N", 0.8333, 0.1667, 0.5008], ["Ga", 0.0, 0.5, 0.4613], ["Ga", 0.1667, 0.8333, 0.4613], ["Ga", 0.0, 0.0, 0.4613], ["Ga", 0.1667, 0.3333, 0.4613], ["Ga", 0.3333, 0.6667, 0.4613], ["Ga", 0.3333, 0.1667, 0.4613], ["Ga", 0.5, 0.5, 0.4613], ["Ga", 0.6667, 0.8333, 0.4613], ["Ga", 0.5, 0.0, 0.4613], ["Ga", 0.6667, 0.3333, 0.4613], ["Ga", 0.8333, 0.6667, 0.4613], ["Ga", 0.8333, 0.1667, 0.4613], ["N", 0.1667, 0.6667, 0.4484], ["N", 0.3333, 1.0, 0.4484], ["N", 0.1667, 0.1667, 0.4484], ["N", 0.3333, 0.5, 0.4484], ["N", 0.5, 0.8333, 0.4484], ["N", 0.5, 0.3333, 0.4484], ["N", 0.6667, 0.6667, 0.4484], ["N", 0.8333, 1.0, 0.4484], ["N", 0.6667, 0.1667, 0.4484], ["N", 0.8333, 0.5, 0.4484], ["N", 0.0, 0.8333, 0.4484], ["N", 1.0, 0.3333, 0.4484], ["Ga", 0.1667, 0.6667, 0.4089], ["Ga", 0.3333, 1.0, 0.4089], ["Ga", 0.1667, 0.1667, 0.4089], ["Ga", 0.3333, 0.5, 0.4089], ["Ga", 0.5, 0.8333, 0.4089], ["Ga", 0.5, 0.3333, 0.4089], ["Ga", 0.6667, 0.6667, 0.4089], ["Ga", 0.8333, 1.0, 0.4089], ["Ga", 0.6667, 0.1667, 0.4089], ["Ga", 0.8333, 0.5, 0.4089], ["Ga", 0.0, 0.8333, 0.4089], ["Ga", 1.0, 0.3333, 0.4089], ["N", 0.0, 0.5, 0.396], ["N", 0.1667, 0.8333, 0.396], ["N", 0.0, 0.0, 0.396], ["N", 0.1667, 0.3333, 0.396], ["N", 0.3333, 0.6667, 0.396], ["N", 0.3333, 0.1667, 0.396], ["N", 0.5, 0.5, 0.396], ["N", 0.6667, 0.8333, 0.396], ["N", 0.5, 0.0, 0.396], ["N", 0.6667, 0.3333, 0.396], ["N", 0.8333, 0.6667, 0.396], ["N", 0.8333, 0.1667, 0.396], ["Ga", 0.0, 0.5, 0.3565], ["Ga", 0.1667, 0.8333, 0.3565], ["Ga", 0.0, 0.0, 0.3565], ["Ga", 0.1667, 0.3333, 0.3565], ["Ga", 0.3333, 0.6667, 0.3565], ["Ga", 0.3333, 0.1667, 0.3565], ["Ga", 0.5, 0.5, 0.3565], ["Ga", 0.6667, 0.8333, 0.3565], ["Ga", 0.5, 0.0, 0.3565], ["Ga", 0.6667, 0.3333, 0.3565], ["Ga", 0.8333, 0.6667, 0.3565], ["Ga", 0.8333, 0.1667, 0.3565], ["N", 0.1667, 0.6667, 0.3436], ["N", 0.3333, 1.0, 0.3436], ["N", 0.1667, 0.1667, 0.3436], ["N", 0.3333, 0.5, 0.3436], ["N", 0.5, 0.8333, 0.3436], ["N", 0.5, 0.3333, 0.3436], ["N", 0.6667, 0.6667, 0.3436], ["N", 0.8333, 1.0, 0.3436], ["N", 0.6667, 0.1667, 0.3436], ["N", 0.8333, 0.5, 0.3436], ["N", 0.0, 0.8333, 0.3436], ["N", 1.0, 0.3333, 0.3436], ["H", 0.3333, 1.0, 0.323], ["H", 0.1667, 0.1667, 0.323], ["H", 0.3333, 0.5, 0.323], ["H", 0.5, 0.8333, 0.323], ["H", 0.6667, 0.6667, 0.323], ["H", 0.6667, 0.1667, 0.323], ["H", 0.8333, 0.5, 0.323], ["H", 0.0, 0.8333, 0.323], ["H", 1.0, 0.3333, 0.323], ["Ga", 0.0069, 0.5021, 0.0001], ["Ga", 0.1749, 0.8322, 0.9969], ["Ga", 0.0059, 0.9975, 0.9999], ["Ga", 0.169, 0.3368, 0.9993], ["Ga", 0.3348, 0.6681, 0.0022], ["Ga", 0.3273, 0.1658, 0.9985], ["Ga", 0.5059, 0.5012, 0.0002], ["Ga", 0.669, 0.8371, 0.0027], ["Ga", 0.4991, 0.0002, 0.0006], ["Ga", 0.6671, 0.3307, 0.0001], ["Ga", 0.8386, 0.6701, 0.0009], ["Ga", 0.8354, 0.1654, 0.0013], ["N", 0.1683, 0.6669, 0.0142], ["N", 0.3354, 0.0054, 0.0121], ["N", 0.1657, 0.17, 0.0128], ["N", 0.3398, 0.4997, 0.0128], ["N", 0.4998, 0.8346, 0.0141], ["N", 0.4988, 0.3319, 0.0115], ["N", 0.6684, 0.6675, 0.0128], ["N", 0.8408, 0.0004, 0.0135], ["N", 0.668, 0.1669, 0.0133], ["N", 0.8353, 0.4993, 0.0115], ["N", 0.0075, 0.8318, 0.0126], ["N", 0.0007, 0.3324, 0.0128], ["Ga", 0.1666, 0.6675, 0.0527], ["Ga", 0.3329, 0.0004, 0.0518], ["Ga", 0.1665, 0.1673, 0.0521], ["Ga", 0.334, 0.4995, 0.0524], ["Ga", 0.4994, 0.8336, 0.0531], ["Ga", 0.499, 0.3324, 0.052], ["Ga", 0.6666, 0.6664, 0.0527], ["Ga", 0.8355, 0.0007, 0.0528], ["Ga", 0.6666, 0.1665, 0.0526], ["Ga", 0.8341, 0.4998, 0.052], ["Ga", 0.0022, 0.8335, 0.052], ["Ga", 0.0005, 0.3334, 0.0523], ["N", 0.0, 0.5, 0.0653], ["N", 0.1667, 0.8333, 0.0653], ["N", 0.0, 0.0, 0.0653], ["N", 0.1667, 0.3333, 0.0653], ["N", 0.3333, 0.6667, 0.0653], ["N", 0.3333, 0.1667, 0.0653], ["N", 0.5, 0.5, 0.0653], ["N", 0.6667, 0.8333, 0.0653], ["N", 0.5, 0.0, 0.0653], ["N", 0.6667, 0.3333, 0.0653], ["N", 0.8333, 0.6667, 0.0653], ["N", 0.8333, 0.1667, 0.0653], ["Ga", 0.0, 0.5, 0.1048], ["Ga", 0.1667, 0.8333, 0.1048], ["Ga", 0.0, 0.0, 0.1048], ["Ga", 0.1667, 0.3333, 0.1048], ["Ga", 0.3333, 0.6667, 0.1048], ["Ga", 0.3333, 0.1667, 0.1048], ["Ga", 0.5, 0.5, 0.1048], ["Ga", 0.6667, 0.8333, 0.1048], ["Ga", 0.5, 0.0, 0.1048], ["Ga", 0.6667, 0.3333, 0.1048], ["Ga", 0.8333, 0.6667, 0.1048], ["Ga", 0.8333, 0.1667, 0.1048], ["N", 0.1667, 0.6667, 0.1177], ["N", 0.3333, 1.0, 0.1177], ["N", 0.1667, 0.1667, 0.1177], ["N", 0.3333, 0.5, 0.1177], ["N", 0.5, 0.8333, 0.1177], ["N", 0.5, 0.3333, 0.1177], ["N", 0.6667, 0.6667, 0.1177], ["N", 0.8333, 1.0, 0.1177], ["N", 0.6667, 0.1667, 0.1177], ["N", 0.8333, 0.5, 0.1177], ["N", 0.0, 0.8333, 0.1177], ["N", 1.0, 0.3333, 0.1177], ["Ga", 0.1667, 0.6667, 0.1572], ["Ga", 0.3333, 1.0, 0.1572], ["Ga", 0.1667, 0.1667, 0.1572], ["Ga", 0.3333, 0.5, 0.1572], ["Ga", 0.5, 0.8333, 0.1572], ["Ga", 0.5, 0.3333, 0.1572], ["Ga", 0.6667, 0.6667, 0.1572], ["Ga", 0.8333, 1.0, 0.1572], ["Ga", 0.6667, 0.1667, 0.1572], ["Ga", 0.8333, 0.5, 0.1572], ["Ga", 0.0, 0.8333, 0.1572], ["Ga", 1.0, 0.3333, 0.1572], ["N", 0.0, 0.5, 0.1701], ["N", 0.1667, 0.8333, 0.1701], ["N", 0.0, 0.0, 0.1701], ["N", 0.1667, 0.3333, 0.1701], ["N", 0.3333, 0.6667, 0.1701], ["N", 0.3333, 0.1667, 0.1701], ["N", 0.5, 0.5, 0.1701], ["N", 0.6667, 0.8333, 0.1701], ["N", 0.5, 0.0, 0.1701], ["N", 0.6667, 0.3333, 0.1701], ["N", 0.8333, 0.6667, 0.1701], ["N", 0.8333, 0.1667, 0.1701], ["Ga", 0.0, 0.5, 0.2096], ["Ga", 0.1667, 0.8333, 0.2096], ["Ga", 0.0, 0.0, 0.2096], ["Ga", 0.1667, 0.3333, 0.2096], ["Ga", 0.3333, 0.6667, 0.2096], ["Ga", 0.3333, 0.1667, 0.2096], ["Ga", 0.5, 0.5, 0.2096], ["Ga", 0.6667, 0.8333, 0.2096], ["Ga", 0.5, 0.0, 0.2096], ["Ga", 0.6667, 0.3333, 0.2096], ["Ga", 0.8333, 0.6667, 0.2096], ["Ga", 0.8333, 0.1667, 0.2096], ["N", 0.1667, 0.6667, 0.2225], ["N", 0.3333, 1.0, 0.2225], ["N", 0.1667, 0.1667, 0.2225], ["N", 0.3333, 0.5, 0.2225], ["N", 0.5, 0.8333, 0.2225], ["N", 0.5, 0.3333, 0.2225], ["N", 0.6667, 0.6667, 0.2225], ["N", 0.8333, 1.0, 0.2225], ["N", 0.6667, 0.1667, 0.2225], ["N", 0.8333, 0.5, 0.2225], ["N", 0.0, 0.8333, 0.2225], ["N", 1.0, 0.3333, 0.2225], ["H", 0.3333, 1.0, 0.2431], ["H", 0.1667, 0.1667, 0.2431], ["H", 0.3333, 0.5, 0.2431], ["H", 0.5, 0.8333, 0.2431], ["H", 0.6667, 0.6667, 0.2431], ["H", 0.6667, 0.1667, 0.2431], ["H", 0.8333, 0.5, 0.2431], ["H", 0.0, 0.8333, 0.2431], ["H", 1.0, 0.3333, 0.2431], ["O", 0.4939, 0.8115, 0.6429], ["O", 0.0979, 0.6071, 0.6887], ["O", 0.6448, 0.3169, 0.9626], ["O", 0.7715, 0.5461, 0.6842], ["O", 0.6694, 0.8697, 0.9665], ["O", 0.942, 0.1016, 0.8063], ["P", 0.4995, 0.1453, 0.6782], ["O", 0.8311, 0.6959, 0.9641], ["O", 0.6466, 0.2915, 0.6739], ["O", 0.1487, 0.9832, 0.8736], ["La", 0.1938, 0.0816, 0.6615], ["O", 0.5319, 0.3436, 0.7907], ["P", 0.2028, 0.7712, 0.6987], ["O", 0.6351, 0.9082, 0.8348], ["O", 0.7736, 0.1303, 0.7618], ["P", 0.7241, 0.6086, 0.7101], ["P", 0.3372, 0.3345, 0.6141], ["O", 0.619, 0.8058, 0.601], ["La", 0.1874, 0.8416, 0.8417], ["P", 0.1479, 0.9594, 0.7872], ["P", 0.9132, 0.4796, 0.828], ["O", 0.0068, 0.8579, 0.643], ["O", 0.1835, 0.0142, 0.8158], ["O", 0.2293, 0.5488, 0.6515], ["O", 0.0428, 0.9826, 0.9638], ["O", 0.761, 0.9088, 0.7755], ["O", 0.1311, 0.8349, 0.6023], ["O", 0.9825, 0.9161, 0.7827], ["O", 0.3321, 0.7402, 0.6909], ["P", 0.9904, 0.1294, 0.7121], ["O", 0.8906, 0.3408, 0.842], ["O", 0.0518, 0.5127, 0.964], ["O", 0.9976, 0.9645, 0.6002], ["O", 0.2045, 0.5538, 0.9233], ["O", 0.7643, 0.0255, 0.6409], ["O", 0.6558, 0.9186, 0.7311], ["P", 0.1196, 0.9045, 0.9001], ["P", 0.6782, 0.7914, 0.8411], ["P", 0.718, 0.6345, 0.9427], ["O", 0.8568, 0.6714, 0.7267], ["O", 0.2353, 0.8354, 0.9634], ["O", 0.5483, 0.046, 0.6868], ["La", 0.6416, 0.8957, 0.6808], ["O", 0.5731, 0.5066, 0.9587], ["O", 0.3251, 0.1954, 0.6024], ["O", 0.3236, 0.6396, 0.9654], ["O", 0.8613, 0.152, 0.8736], ["O", 0.695, 0.7279, 0.9253], ["P", 0.7924, 0.2361, 0.8661], ["P", 0.8845, 0.957, 0.7982], ["O", 0.0299, 0.1673, 0.6429], ["P", 0.6825, 0.4405, 0.661], ["O", 0.2418, 0.4831, 0.6995], ["P", 0.4963, 0.8216, 0.613], ["O", 0.2311, 0.0587, 0.765], ["O", 0.5144, 0.9633, 0.6022], ["P", 0.6729, 0.0008, 0.9543], ["O", 0.2137, 0.0046, 0.9251], ["La", 0.4237, 0.2678, 0.7438], ["O", 0.4841, 0.2915, 0.9225], ["O", 0.7278, 0.5118, 0.9275], ["P", 0.2246, 0.5838, 0.6794], ["O", 0.1788, 0.8053, 0.8967], ["O", 0.7547, 0.8298, 0.8676], ["P", 0.6859, 0.408, 0.7939], ["P", 0.7303, 0.2469, 0.7558], ["P", 0.1589, 0.0862, 0.9442], ["O", 0.4183, 0.111, 0.652], ["P", 0.7685, 0.9968, 0.7504], ["O", 0.9865, 0.6072, 0.8455], ["O", 0.7717, 0.5334, 0.7766], ["O", 0.8812, 0.2863, 0.6377], ["O", 0.2884, 0.18, 0.9619], ["O", 0.9798, 0.4838, 0.6039], ["O", 0.8671, 0.701, 0.6027], ["O", 0.7227, 0.2861, 0.7863], ["O", 0.3571, 0.7023, 0.601], ["O", 0.9702, 0.8423, 0.9088], ["O", 0.1344, 0.8141, 0.787], ["La", 0.3458, 0.8199, 0.9279], ["O", 0.8745, 0.0821, 0.6924], ["O", 0.5031, 0.9103, 0.8781], ["O", 0.9039, 0.157, 0.5996], ["O", 0.9845, 0.4981, 0.8013], ["O", 0.1509, 0.5141, 0.7445], ["O", 0.0384, 0.2854, 0.7205], ["O", 0.653, 0.13, 0.8485], ["O", 0.4251, 0.9368, 0.8319], ["O", 0.8043, 0.1341, 0.9643], ["O", 0.2159, 0.3491, 0.6017], ["O", 0.1784, 0.3785, 0.9625], ["O", 0.7584, 0.3105, 0.8864], ["O", 0.8266, 0.4726, 0.6426], ["P", 0.8976, 0.1472, 0.631], ["P", 0.5946, 0.3792, 0.9409], ["O", 0.5881, 0.1829, 0.7437], ["O", 0.5985, 0.4818, 0.7225], ["O", 0.7508, 0.4413, 0.8235], ["O", 0.4769, 0.4595, 0.6032], ["O", 0.5674, 0.6505, 0.8348], ["P", 0.9985, 0.8367, 0.6133], ["La", 0.9943, 0.6083, 0.7566], ["La", 0.8609, 0.9814, 0.9021], ["O", 0.2809, 0.3757, 0.74], ["O", 0.6666, 0.9867, 0.9242], ["O", 0.536, 0.9986, 0.9636], ["O", 0.8473, 0.3657, 0.7414], ["O", 0.3293, 0.3206, 0.644], ["O", 0.6886, 0.7123, 0.6972], ["P", 0.1841, 0.5144, 0.9525], ["O", 0.9218, 0.0479, 0.7399], ["O", 0.7217, 0.311, 0.6027], ["O", 0.4135, 0.1741, 0.6992], ["O", 0.1858, 0.7814, 0.728], ["P", 0.8518, 0.3875, 0.6209], ["P", 0.1834, 0.4193, 0.7292], ["P", 0.5463, 0.9664, 0.8502], ["O", 0.096, 0.1453, 0.9254], ["O", 0.2012, 0.8751, 0.6803], ["O", 0.8066, 0.8371, 0.819], ["O", 0.1137, 0.1145, 0.7053]]}, "structure_after_r2scan": {"lattice_angstrom": [[9.567, 5.524, 0.0], [-9.567, 5.524, 0.0], [0.0, 0.0, 49.565]], "sites_fractional": [["Ga", 0.9996, 0.5004, 0.5655], ["Ga", 0.1635, 0.833, 0.5662], ["Ga", 1.0, 0.9986, 0.5641], ["Ga", 0.1687, 0.333, 0.5656], ["Ga", 0.3348, 0.6667, 0.5647], ["Ga", 0.3315, 0.1666, 0.5659], ["Ga", 0.4976, 0.4972, 0.5671], ["Ga", 0.6613, 0.8306, 0.5661], ["Ga", 0.4984, 0.9938, 0.5665], ["Ga", 0.6694, 0.3323, 0.5658], ["Ga", 0.836, 0.6715, 0.5657], ["Ga", 0.8347, 0.1625, 0.5655], ["N", 0.1654, 0.6663, 0.5538], ["N", 0.3335, 0.9998, 0.5543], ["N", 0.1654, 0.1659, 0.5521], ["N", 0.3346, 0.5002, 0.5526], ["N", 0.4993, 0.8326, 0.5511], ["N", 0.5035, 0.3324, 0.5536], ["N", 0.6646, 0.6637, 0.5543], ["N", 0.8303, 0.9953, 0.5529], ["N", 0.6668, 0.1639, 0.5542], ["N", 0.8331, 0.5014, 0.5536], ["N", 0.0002, 0.8325, 0.5511], ["N", 0.0009, 0.3339, 0.5536], ["Ga", 0.1667, 0.6671, 0.5139], ["Ga", 0.3334, 1.0, 0.5143], ["Ga", 0.1665, 0.1667, 0.5133], ["Ga", 0.3339, 0.5003, 0.5136], ["Ga", 0.5002, 0.8335, 0.513], ["Ga", 0.5006, 0.3336, 0.514], ["Ga", 0.666, 0.6662, 0.5143], ["Ga", 0.8325, 0.9988, 0.5136], ["Ga", 0.6662, 0.1658, 0.5141], ["Ga", 0.8332, 0.5007, 0.5138], ["Ga", 0.0001, 0.8332, 0.5129], ["Ga", 0.0007, 0.3336, 0.5138], ["N", 0.0, 0.5, 0.5008], ["N", 0.1667, 0.8333, 0.5008], ["N", 0.0, 0.0, 0.5008], ["N", 0.1667, 0.3333, 0.5008], ["N", 0.3333, 0.6667, 0.5008], ["N", 0.3333, 0.1667, 0.5008], ["N", 0.5, 0.5, 0.5008], ["N", 0.6667, 0.8333, 0.5008], ["N", 0.5, 0.0, 0.5008], ["N", 0.6667, 0.3333, 0.5008], ["N", 0.8333, 0.6667, 0.5008], ["N", 0.8333, 0.1667, 0.5008], ["Ga", 0.0, 0.5, 0.4613], ["Ga", 0.1667, 0.8333, 0.4613], ["Ga", 0.0, 0.0, 0.4613], ["Ga", 0.1667, 0.3333, 0.4613], ["Ga", 0.3333, 0.6667, 0.4613], ["Ga", 0.3333, 0.1667, 0.4613], ["Ga", 0.5, 0.5, 0.4613], ["Ga", 0.6667, 0.8333, 0.4613], ["Ga", 0.5, 0.0, 0.4613], ["Ga", 0.6667, 0.3333, 0.4613], ["Ga", 0.8333, 0.6667, 0.4613], ["Ga", 0.8333, 0.1667, 0.4613], ["N", 0.1667, 0.6667, 0.4484], ["N", 0.3333, 1.0, 0.4484], ["N", 0.1667, 0.1667, 0.4484], ["N", 0.3333, 0.5, 0.4484], ["N", 0.5, 0.8333, 0.4484], ["N", 0.5, 0.3333, 0.4484], ["N", 0.6667, 0.6667, 0.4484], ["N", 0.8333, 1.0, 0.4484], ["N", 0.6667, 0.1667, 0.4484], ["N", 0.8333, 0.5, 0.4484], ["N", 0.0, 0.8333, 0.4484], ["N", 1.0, 0.3333, 0.4484], ["Ga", 0.1667, 0.6667, 0.4089], ["Ga", 0.3333, 1.0, 0.4089], ["Ga", 0.1667, 0.1667, 0.4089], ["Ga", 0.3333, 0.5, 0.4089], ["Ga", 0.5, 0.8333, 0.4089], ["Ga", 0.5, 0.3333, 0.4089], ["Ga", 0.6667, 0.6667, 0.4089], ["Ga", 0.8333, 1.0, 0.4089], ["Ga", 0.6667, 0.1667, 0.4089], ["Ga", 0.8333, 0.5, 0.4089], ["Ga", 0.0, 0.8333, 0.4089], ["Ga", 1.0, 0.3333, 0.4089], ["N", 0.0, 0.5, 0.396], ["N", 0.1667, 0.8333, 0.396], ["N", 0.0, 0.0, 0.396], ["N", 0.1667, 0.3333, 0.396], ["N", 0.3333, 0.6667, 0.396], ["N", 0.3333, 0.1667, 0.396], ["N", 0.5, 0.5, 0.396], ["N", 0.6667, 0.8333, 0.396], ["N", 0.5, 0.0, 0.396], ["N", 0.6667, 0.3333, 0.396], ["N", 0.8333, 0.6667, 0.396], ["N", 0.8333, 0.1667, 0.396], ["Ga", 0.0, 0.5, 0.3565], ["Ga", 0.1667, 0.8333, 0.3565], ["Ga", 0.0, 0.0, 0.3565], ["Ga", 0.1667, 0.3333, 0.3565], ["Ga", 0.3333, 0.6667, 0.3565], ["Ga", 0.3333, 0.1667, 0.3565], ["Ga", 0.5, 0.5, 0.3565], ["Ga", 0.6667, 0.8333, 0.3565], ["Ga", 0.5, 0.0, 0.3565], ["Ga", 0.6667, 0.3333, 0.3565], ["Ga", 0.8333, 0.6667, 0.3565], ["Ga", 0.8333, 0.1667, 0.3565], ["N", 0.1667, 0.6667, 0.3436], ["N", 0.3333, 1.0, 0.3436], ["N", 0.1667, 0.1667, 0.3436], ["N", 0.3333, 0.5, 0.3436], ["N", 0.5, 0.8333, 0.3436], ["N", 0.5, 0.3333, 0.3436], ["N", 0.6667, 0.6667, 0.3436], ["N", 0.8333, 1.0, 0.3436], ["N", 0.6667, 0.1667, 0.3436], ["N", 0.8333, 0.5, 0.3436], ["N", 0.0, 0.8333, 0.3436], ["N", 1.0, 0.3333, 0.3436], ["H", 0.3333, 1.0, 0.323], ["H", 0.1667, 0.1667, 0.323], ["H", 0.3333, 0.5, 0.323], ["H", 0.5, 0.8333, 0.323], ["H", 0.6667, 0.6667, 0.323], ["H", 0.6667, 0.1667, 0.323], ["H", 0.8333, 0.5, 0.323], ["H", 0.0, 0.8333, 0.323], ["H", 1.0, 0.3333, 0.323], ["Ga", 0.0046, 0.5029, 0.0003], ["Ga", 0.1717, 0.8332, 0.9974], ["Ga", 0.0034, 0.9991, 0.0009], ["Ga", 0.1677, 0.3379, 0.9995], ["Ga", 0.3328, 0.6684, 0.0019], ["Ga", 0.3254, 0.1666, 0.9988], ["Ga", 0.5042, 0.5013, 0.9995], ["Ga", 0.6677, 0.838, 0.0026], ["Ga", 0.4974, 0.0001, 0.9998], ["Ga", 0.6653, 0.3311, 0.9999], ["Ga", 0.8351, 0.6711, 0.0005], ["Ga", 0.8341, 0.1665, 0.0015], ["N", 0.167, 0.6677, 0.0143], ["N", 0.3349, 0.0063, 0.0122], ["N", 0.1648, 0.1714, 0.0133], ["N", 0.3387, 0.5006, 0.0128], ["N", 0.4982, 0.8351, 0.0139], ["N", 0.4976, 0.3323, 0.0116], ["N", 0.6659, 0.6681, 0.013], ["N", 0.8387, 0.0016, 0.014], ["N", 0.6658, 0.1672, 0.0132], ["N", 0.8333, 0.5005, 0.0114], ["N", 0.0042, 0.8319, 0.0128], ["N", 0.9995, 0.3335, 0.0131], ["Ga", 0.1665, 0.6675, 0.0526], ["Ga", 0.3332, 0.0007, 0.0516], ["Ga", 0.1665, 0.1678, 0.0523], ["Ga", 0.3342, 0.4997, 0.0522], ["Ga", 0.4991, 0.8337, 0.0528], ["Ga", 0.4988, 0.3326, 0.0517], ["Ga", 0.6661, 0.6664, 0.0525], ["Ga", 0.835, 0.0007, 0.0529], ["Ga", 0.666, 0.1665, 0.0524], ["Ga", 0.8337, 0.5, 0.0518], ["Ga", 0.0016, 0.8331, 0.052], ["Ga", 0.0003, 0.3335, 0.0523], ["N", 0.0, 0.5, 0.0653], ["N", 0.1667, 0.8333, 0.0653], ["N", 0.0, 0.0, 0.0653], ["N", 0.1667, 0.3333, 0.0653], ["N", 0.3333, 0.6667, 0.0653], ["N", 0.3333, 0.1667, 0.0653], ["N", 0.5, 0.5, 0.0653], ["N", 0.6667, 0.8333, 0.0653], ["N", 0.5, 0.0, 0.0653], ["N", 0.6667, 0.3333, 0.0653], ["N", 0.8333, 0.6667, 0.0653], ["N", 0.8333, 0.1667, 0.0653], ["Ga", 0.0, 0.5, 0.1048], ["Ga", 0.1667, 0.8333, 0.1048], ["Ga", 0.0, 0.0, 0.1048], ["Ga", 0.1667, 0.3333, 0.1048], ["Ga", 0.3333, 0.6667, 0.1048], ["Ga", 0.3333, 0.1667, 0.1048], ["Ga", 0.5, 0.5, 0.1048], ["Ga", 0.6667, 0.8333, 0.1048], ["Ga", 0.5, 0.0, 0.1048], ["Ga", 0.6667, 0.3333, 0.1048], ["Ga", 0.8333, 0.6667, 0.1048], ["Ga", 0.8333, 0.1667, 0.1048], ["N", 0.1667, 0.6667, 0.1177], ["N", 0.3333, 1.0, 0.1177], ["N", 0.1667, 0.1667, 0.1177], ["N", 0.3333, 0.5, 0.1177], ["N", 0.5, 0.8333, 0.1177], ["N", 0.5, 0.3333, 0.1177], ["N", 0.6667, 0.6667, 0.1177], ["N", 0.8333, 1.0, 0.1177], ["N", 0.6667, 0.1667, 0.1177], ["N", 0.8333, 0.5, 0.1177], ["N", 0.0, 0.8333, 0.1177], ["N", 1.0, 0.3333, 0.1177], ["Ga", 0.1667, 0.6667, 0.1572], ["Ga", 0.3333, 1.0, 0.1572], ["Ga", 0.1667, 0.1667, 0.1572], ["Ga", 0.3333, 0.5, 0.1572], ["Ga", 0.5, 0.8333, 0.1572], ["Ga", 0.5, 0.3333, 0.1572], ["Ga", 0.6667, 0.6667, 0.1572], ["Ga", 0.8333, 1.0, 0.1572], ["Ga", 0.6667, 0.1667, 0.1572], ["Ga", 0.8333, 0.5, 0.1572], ["Ga", 0.0, 0.8333, 0.1572], ["Ga", 1.0, 0.3333, 0.1572], ["N", 0.0, 0.5, 0.1701], ["N", 0.1667, 0.8333, 0.1701], ["N", 0.0, 0.0, 0.1701], ["N", 0.1667, 0.3333, 0.1701], ["N", 0.3333, 0.6667, 0.1701], ["N", 0.3333, 0.1667, 0.1701], ["N", 0.5, 0.5, 0.1701], ["N", 0.6667, 0.8333, 0.1701], ["N", 0.5, 0.0, 0.1701], ["N", 0.6667, 0.3333, 0.1701], ["N", 0.8333, 0.6667, 0.1701], ["N", 0.8333, 0.1667, 0.1701], ["Ga", 0.0, 0.5, 0.2096], ["Ga", 0.1667, 0.8333, 0.2096], ["Ga", 0.0, 0.0, 0.2096], ["Ga", 0.1667, 0.3333, 0.2096], ["Ga", 0.3333, 0.6667, 0.2096], ["Ga", 0.3333, 0.1667, 0.2096], ["Ga", 0.5, 0.5, 0.2096], ["Ga", 0.6667, 0.8333, 0.2096], ["Ga", 0.5, 0.0, 0.2096], ["Ga", 0.6667, 0.3333, 0.2096], ["Ga", 0.8333, 0.6667, 0.2096], ["Ga", 0.8333, 0.1667, 0.2096], ["N", 0.1667, 0.6667, 0.2225], ["N", 0.3333, 1.0, 0.2225], ["N", 0.1667, 0.1667, 0.2225], ["N", 0.3333, 0.5, 0.2225], ["N", 0.5, 0.8333, 0.2225], ["N", 0.5, 0.3333, 0.2225], ["N", 0.6667, 0.6667, 0.2225], ["N", 0.8333, 1.0, 0.2225], ["N", 0.6667, 0.1667, 0.2225], ["N", 0.8333, 0.5, 0.2225], ["N", 0.0, 0.8333, 0.2225], ["N", 1.0, 0.3333, 0.2225], ["H", 0.3333, 1.0, 0.2431], ["H", 0.1667, 0.1667, 0.2431], ["H", 0.3333, 0.5, 0.2431], ["H", 0.5, 0.8333, 0.2431], ["H", 0.6667, 0.6667, 0.2431], ["H", 0.6667, 0.1667, 0.2431], ["H", 0.8333, 0.5, 0.2431], ["H", 0.0, 0.8333, 0.2431], ["H", 1.0, 0.3333, 0.2431], ["O", 0.478, 0.8054, 0.6435], ["O", 0.0513, 0.6309, 0.6954], ["O", 0.646, 0.3188, 0.9623], ["O", 0.721, 0.5689, 0.6794], ["O", 0.6735, 0.8758, 0.9666], ["O", 0.8722, 0.0896, 0.8124], ["P", 0.4451, 0.1384, 0.6788], ["O", 0.816, 0.6951, 0.9642], ["O", 0.6039, 0.3074, 0.6621], ["O", 0.0872, 0.9726, 0.8782], ["La", 0.1489, 0.0899, 0.6638], ["O", 0.4763, 0.3583, 0.7913], ["P", 0.1574, 0.7928, 0.7066], ["O", 0.5787, 0.9066, 0.8398], ["O", 0.7224, 0.1481, 0.7646], ["P", 0.6674, 0.6255, 0.7184], ["P", 0.3302, 0.33, 0.6139], ["O", 0.6183, 0.8154, 0.6023], ["La", 0.1232, 0.8325, 0.845], ["P", 0.0826, 0.962, 0.7924], ["P", 0.8433, 0.4826, 0.8337], ["O", 0.0032, 0.8608, 0.643], ["O", 0.1114, 0.0125, 0.8212], ["O", 0.1725, 0.5695, 0.6567], ["O", 0.0369, 0.9866, 0.965], ["O", 0.7055, 0.9218, 0.7761], ["O", 0.1266, 0.8332, 0.6025], ["O", 0.9198, 0.9168, 0.7855], ["O", 0.2868, 0.7694, 0.6947], ["P", 0.9517, 0.1459, 0.7147], ["O", 0.8218, 0.3433, 0.8465], ["O", 0.0469, 0.5122, 0.9643], ["O", 0.003, 0.9745, 0.6006], ["O", 0.1954, 0.5504, 0.9233], ["O", 0.7335, 0.0384, 0.6434], ["O", 0.6152, 0.9474, 0.7316], ["P", 0.0879, 0.8961, 0.904], ["P", 0.6226, 0.7883, 0.8447], ["P", 0.701, 0.6316, 0.943], ["O", 0.8113, 0.6751, 0.7283], ["O", 0.2288, 0.8384, 0.9637], ["O", 0.5351, 0.0867, 0.6901], ["La", 0.6036, 0.9124, 0.6826], ["O", 0.5625, 0.5022, 0.9598], ["O", 0.3262, 0.1961, 0.6021], ["O", 0.3178, 0.6407, 0.9652], ["O", 0.8249, 0.1576, 0.8748], ["O", 0.6677, 0.718, 0.9259], ["P", 0.7455, 0.2344, 0.8715], ["P", 0.8154, 0.9512, 0.8009], ["O", 0.9992, 0.1687, 0.6445], ["P", 0.7125, 0.4552, 0.6635], ["O", 0.2058, 0.5179, 0.7051], ["P", 0.4866, 0.8179, 0.6134], ["O", 0.1708, 0.0643, 0.7708], ["O", 0.4943, 0.9554, 0.6029], ["P", 0.6755, 0.0047, 0.9539], ["O", 0.1989, 0.0036, 0.926], ["La", 0.3548, 0.2601, 0.7487], ["O", 0.4752, 0.2847, 0.9233], ["O", 0.7161, 0.512, 0.9274], ["P", 0.1785, 0.6108, 0.6846], ["O", 0.1515, 0.8049, 0.8966], ["O", 0.7269, 0.8383, 0.8674], ["P", 0.6299, 0.4226, 0.7962], ["P", 0.6718, 0.2591, 0.7577], ["P", 0.1512, 0.0898, 0.9453], ["O", 0.3649, 0.0776, 0.6536], ["P", 0.7228, 0.0195, 0.7523], ["O", 0.9076, 0.6067, 0.8521], ["O", 0.7213, 0.5538, 0.7807], ["O", 0.8629, 0.2983, 0.6395], ["O", 0.2826, 0.1818, 0.9626], ["O", 0.9752, 0.489, 0.6038], ["O", 0.8634, 0.7093, 0.6027], ["O", 0.6693, 0.3037, 0.7879], ["O", 0.3541, 0.6914, 0.6012], ["O", 0.946, 0.8312, 0.9164], ["O", 0.0761, 0.8196, 0.7919], ["La", 0.3307, 0.8156, 0.9274], ["O", 0.8395, 0.0908, 0.694], ["O", 0.4667, 0.9048, 0.8851], ["O", 0.8729, 0.1602, 0.6015], ["O", 0.9245, 0.509, 0.8078], ["O", 0.0948, 0.5145, 0.7503], ["O", 0.9972, 0.3042, 0.7205], ["O", 0.5976, 0.1272, 0.8563], ["O", 0.3663, 0.9328, 0.8413], ["O", 0.803, 0.1394, 0.9648], ["O", 0.2058, 0.34, 0.6018], ["O", 0.175, 0.3795, 0.9628], ["O", 0.7216, 0.3037, 0.8943], ["O", 0.8318, 0.4989, 0.6427], ["P", 0.8682, 0.1511, 0.6323], ["P", 0.5904, 0.375, 0.9405], ["O", 0.5263, 0.1866, 0.7467], ["O", 0.5498, 0.4865, 0.726], ["O", 0.682, 0.443, 0.8265], ["O", 0.4696, 0.4594, 0.604], ["O", 0.5044, 0.6472, 0.8431], ["P", 0.9983, 0.8423, 0.613], ["La", 0.9461, 0.6114, 0.7636], ["La", 0.8657, 0.9957, 0.8993], ["O", 0.2325, 0.3868, 0.7431], ["O", 0.678, 0.9962, 0.924], ["O", 0.5347, 0.9972, 0.9627], ["O", 0.7838, 0.3768, 0.742], ["O", 0.3186, 0.3151, 0.6439], ["O", 0.6371, 0.7267, 0.7043], ["P", 0.1785, 0.5136, 0.9525], ["O", 0.8795, 0.0731, 0.743], ["O", 0.7113, 0.3321, 0.6039], ["O", 0.381, 0.1999, 0.697], ["O", 0.1501, 0.793, 0.7363], ["P", 0.8462, 0.397, 0.6198], ["P", 0.1366, 0.4339, 0.7328], ["P", 0.4959, 0.9636, 0.8571], ["O", 0.0895, 0.1519, 0.927], ["O", 0.1507, 0.9026, 0.691], ["O", 0.7222, 0.818, 0.8177], ["O", 0.0773, 0.1308, 0.7096]]}, "definitions": "The barrier for holes is the channel's valence edge less the insulator's, and that for electrons is the insulator's conduction edge less the channel's. By our own rule, the glass's valence edge passes over one filled level for every 20 anions, which in oxides usually puts it 0.2 to 0.7 eV under the highest, and with nitrogen can put it further. Its conduction edge passes over up to as many empty levels that are spread over fewer than ten atoms.", "run_times": ["r²SCAN and HSE06 on the channel's crystal (4 atoms): 11 s on 16 vCPUs (Intel Xeon).", "melt, quench and vibrations of the glass with PET-MAD, 6 runs (99 atoms): 812 to 2,364 s each on 4 vCPUs (AMD EPYC, Intel Xeon).", "r²SCAN relaxation of the glass in the DFT code, 6 runs (99 atoms): 220 to 445 s each on 16 vCPUs (AMD EPYC).", "levels of the glass in the DFT code, once with HSE06 and twice with dielectric-dependent PBE0, 6 runs (99 atoms): 234 to 857 s each on 16 vCPUs (AMD EPYC, Intel Xeon).", "melt and quench of the insulator on the channel with PET-MAD, 10 runs (289 atoms): 645 to 1,765 s each on 16 vCPUs (AMD EPYC, Intel Xeon).", "r²SCAN relaxation of the stack in the DFT code, 10 runs (379 atoms): 532 to 1,893 s each on 16 vCPUs (AMD EPYC, Intel Xeon)."]}